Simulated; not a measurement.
{"material": "amorphous Hf₀.₉Er₀.₁O₁.₉₅ on GaN", "family": "amorphous insulators on GaN and silicon carbide", "design": {"channel": "GaN", "host": "Hf", "guest": "Er", "share": 0.1, "nitrogen": 0}, "what": "band alignment of amorphous Hf₀.₉Er₀.₁O₁.₉₅ on GaN(0001)", "method": "The line-up is the mean of 10 stacks in r²SCAN, and the insulator's edges are the median of 5 vibrating cells in dielectric-dependent PBE0. All were quenched with the learned potential PET-MAD. The channel's edges are HSE06's, with spin–orbit coupling. The code is our DFT code, but for the channel's lattice and spin–orbit shift and the permittivity, which are VASP's. The interfaces are abrupt, with no interlayer. A stack has a gap if r²SCAN gives it over 0.3 eV at its one k-point. The others are averaged in, and the barriers are unsound if they are the majority. VASP is version 6.6.1, in our patched build r9 for the channel, and its unpatched build for the permittivity. Stacks and cells of the glass are tested by their structures, with limits of our own, and those that fail are left out of the means. A stack fails if no chain of bonds leads through its insulator, if it holds a molecule of N₂, or if it partly crystallised. A cell of the glass fails for either of the last two reasons, and also counts as partly crystallised if neighbouring cations' bond-order vectors q₆ overlap by over 0.5 on average. One with a bond between two anions is also run in r²SCAN on 2×2×2 k-points, and fails unless it has a gap of at least 0.5 eV there. Any that fail several tests are counted under only one. The method's own check against measurements was made without these tests. In 1 of the 5 cells of the glass that count, the relaxation stopped with a force of over 0.1 eV/Å left. The largest is 0.18 eV/Å. The optical permittivity is from r²SCAN in VASP.", "check_against_measurements": {"summary": "Barriers for holes were compared with 18 photoemission values from three groups, mostly of simple oxides on GaN. A change of insulator within one group's values was 0.63 eV off, against 1.03 eV for predicting no change, but among the metal oxides alone it was hardly better than predicting no change. Barriers for electrons failed the same check (1.6 eV off, no better than no change), and oxynitrides, the interface's own dipole and the other properties are unchecked.", "properties": {"barrier for holes": {"bar": "missed, with an error in a change of 0.63 eV, where 0.5 was allowed and predicting no change gives 1.03", "least_change_taken_as_resolved": "0.65 eV"}}, "failed": {"barrier for electrons": "an error in a change of 1.63 eV, against a bar of 0.50 and 1.60 for predicting no change"}}, "known_limit": "Against 12 measured cases on GaN and SiC, ten of this method's conduction edges were within about 0.8 eV, as often high as low. MgO's was about 3 eV too low, and that of an oxide of Al and Ti 1.5 eV too high. So a change in the barrier for electrons between insulators was no better than predicting none. Where our DFT code holds a lanthanide's 4f shell in the core, it uses pslibrary's PAW files with an added f projector. That projector was set by agreement with VASP, so a repeat in VASP isn't wholly independent.", "caveats": ["The learned potential treated Er as Y. DFT has Er with its 4f shell in the core, so the edges leave out any 4f levels.", "By our own rule, a cell is partly crystallised if its cations' strongest Bragg peak is over half a perfect crystal's. Glassy ones have 0.15 to 0.4 of it, and some lie between.", "The hybrid's gaps of these glasses can miss those of real films by about 2 eV either way. Silica's is 9.9 eV against a measured 8.9 (Afanas'ev and Stesmans, 2000), and MgO's barriers on GaN are 2.3 eV for holes and 0.1 for electrons, against a measured 1.2 and 2.8 (Supardan and colleagues, 2019)."], "against_photoemission": "This very pair wasn't compared. In the check's HfO₂ on GaN, the barrier for holes is 0.31 eV above the median of 2 series of measurements (whose values span 1.3 eV). This design may miss by another amount.", "percent_of_stacks_with_a_gap": 100.0, "channel_gap_ev": 3.154, "values": {"electron_barrier_ev": 1.777, "hole_barrier_ev": 1.084, "insulator_gap_ev": 6.014, "density_g_cm3": 9.025, "optical_permittivity": 4.085}, "standard_errors_of_sampling": {"electron_barrier_ev": 0.105, "hole_barrier_ev": 0.082, "insulator_gap_ev": 0.052, "density_g_cm3": 0.105, "optical_permittivity": 0.034}, "tests_of_the_structures": {"stacks": {"calculated": 10, "passed": 10}, "cells_of_the_glass": {"calculated": 6, "passed": 5, "partly_crystallised": 1}}, "definitions": "The barrier for holes is the channel's valence edge less the insulator's, and that for electrons is the insulator's conduction edge less the channel's. By our own rule, the glass's valence edge passes over one filled level for every 20 anions, which in oxides usually puts it 0.2 to 0.7 eV under the highest, and with nitrogen can put it further. Its conduction edge passes over up to as many empty levels that are spread over fewer than ten atoms.", "run_times": ["r²SCAN and HSE06 on the channel's crystal in our DFT code (4 atoms): 11 s on 16 vCPUs (Intel Xeon).", "melt, quench and vibrations of the glass with PET-MAD, 6 runs (103 atoms): 1,896 to 2,025 s each on 4 vCPUs (AMD EPYC).", "r²SCAN relaxation of the glass in our DFT code, 6 runs (103 atoms): 362 to 1,810 s each on 16 vCPUs (Intel Xeon).", "levels of the glass in our DFT code, once with HSE06 and twice with dielectric-dependent PBE0, 6 runs (103 atoms): 726 to 2,652 s each on 16 vCPUs (Intel Xeon).", "melt and quench of the insulator on the channel with PET-MAD, 10 runs (283 atoms): 1,047 to 1,320 s each on 16 vCPUs (AMD EPYC, Intel Xeon).", "r²SCAN relaxation of the stack in our DFT code, 10 runs (373 atoms): 425 to 1,900 s each on 16 vCPUs (AMD EPYC, Intel Xeon)."]}